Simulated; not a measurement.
{"formula": "C17H17NO3", "space_group": "P2_1/m", "property": "orbital make-up of the electronic states", "method": {"name": "r²SCAN+rVV10, with Löwdin's projections of the states", "program": "our DFT code", "known_error": "In our tests on 61 crystals, our DFT code and VASP agreed within 0.05 eV on a centre and 1 point on a share nine times in ten, but another choice of orbitals often changes a share by 10 to 60% of itself, and typically moves a centre by 0.1 eV, or by 0.3 for an early metal's d and 0.7 for a metal's p."}, "notes": ["Our DFT code projects the states on free atoms' orbitals, made orthogonal by Löwdin's method, and our own script averages over energy, so counts and shares are approximate.", "A shell's centre is the mean energy of the middle 80% of its filled states, over all its element's atoms, and its marks are the means around their 10% and 90% points. Its count includes its share of the bonds, so a formally empty shell has one too.", "What a shell has below the lowest energy that is counted, as in the 2s bands of N, O and F, is left out, so its count can be short.", "Energies are from the valence-band top, and states are counted down to −12 eV. A shell may have gaps between its marks, so its centre is a mean and needn't be a level. Weight in a distant band can pull a mark far out, and the centre too.", "The shares of the highest filled and the lowest empty state are means over any states that are degenerate with them. Those within 0.3 eV can differ, since a flatter band nearby can outweigh that state.", "The rest of the states lies in shells that aren't named, such as most elements' outer s, or in no orbital, as between the atoms.", "The remaining notes are on the crystal's structure and ground state.", "In a crystal of molecules, the gap in r²SCAN+rVV10 was typically 35 to 45% narrower than by G₀W₀ in our tests."], "values": {"filled_shells": {"C 2p": {"electrons_per_atom": 2.8, "centre_eV": -4.57, "lower_mark_eV": -8.8, "upper_mark_eV": -1.3}, "H 1s": {"electrons_per_atom": 0.7, "centre_eV": -4.73, "lower_mark_eV": -8.6, "upper_mark_eV": -2.7}, "O 2p": {"electrons_per_atom": 4.3, "centre_eV": -4.28, "lower_mark_eV": -8.8, "upper_mark_eV": -1.4}, "N 2p": {"electrons_per_atom": 1.8, "centre_eV": -8.06, "lower_mark_eV": -8.6, "upper_mark_eV": -6.8}}, "shares_within_0.3_eV_of_the_valence_band_top_percent": {"C 2p": 93, "H 1s": 3, "O 2p": 3, "the rest": 1}, "shares_within_0.3_eV_of_the_conduction_band_bottom_percent": {"O 2p": 41, "C 2p": 33, "N 2p": 24, "the rest": 3}, "shares_of_the_highest_filled_state_percent": {"C 2p": 93, "H 1s": 6, "O 2p": 1}, "shares_of_the_lowest_empty_state_percent": {"C 2p": 40, "O 2p": 35, "N 2p": 22, "the rest": 4}}, "structure": {"cell": {"a": 8.825, "b": 6.866, "c": 11.621, "beta": 110.54}, "sites": [["C", "2e", 0.0112, 0.25, 0.0801], ["C", "2e", 0.0324, 0.25, 0.8701], ["C", "2e", 0.3982, 0.25, 0.4632], ["C", "2e", 0.419, 0.25, 0.3493], ["C", "2e", 0.4339, 0.25, 0.1079], ["C", "2e", 0.5345, 0.25, 0.5696], ["C", "2e", 0.5718, 0.25, 0.3391], ["C", "2e", 0.5949, 0.25, 0.2149], ["C", "2e", 0.6898, 0.25, 0.5608], ["C", "2e", 0.705, 0.25, 0.7591], ["C", "2e", 0.7084, 0.25, 0.4471], ["C", "2e", 0.766, 0.25, 0.8861], ["C", "2e", 0.8012, 0.25, 0.686], ["C", "2e", 0.9343, 0.25, 0.9429], ["C", "2e", 0.969, 0.25, 0.7429], ["C", "4f", 0.3097, 0.5675, 0.7949], ["H", "2e", 0.0473, 0.25, 0.689], ["H", "2e", 0.1625, 0.25, 0.9159], ["H", "2e", 0.31, 0.25, 0.269], ["H", "2e", 0.4566, 0.25, 0.0213], ["H", "2e", 0.6866, 0.25, 0.9392], ["H", "2e", 0.8293, 0.25, 0.4427], ["H", "2e", 0.9222, 0.25, 0.1253], ["H", "4f", 0.0876, 0.1218, 0.112], ["H", "4f", 0.188, 0.5677, 0.726], ["H", "4f", 0.2976, 0.5626, 0.8854], ["H", "4f", 0.3617, 0.1209, 0.1087], ["H", "4f", 0.3708, 0.0649, 0.7827], ["O", "2e", 0.1209, 0.25, 0.3683], ["O", "2e", 0.2204, 0.25, 0.5674], ["O", "2e", 0.5423, 0.25, 0.6885], ["N", "2e", 0.2354, 0.25, 0.4662]], "relaxed_in": "r²SCAN+rVV10", "starting_structure": "a measured one from the Crystallography Open Database"}, "ground_state": {"method": "r²SCAN+rVV10", "program": "our DFT code", "energy_above_hull_meV_per_atom": 240, "magnetic_order": "none"}, "notes_on_the_results": {"notes": ["The remaining notes are on the crystal's structure and ground state.", "Its volume ends 7% smaller than in the measured structure from which it began. The calculation leaves out thermal and zero-point expansion.", "The crystal's relaxation began in space group P2_1 with 76 atoms in the primitive cell, and ended within 0.03 Å of the higher symmetry of space group P2_1/m."]}, "run_times": {"this_property": ["Our DFT code, r²SCAN+rVV10 single point with density of states (76 atoms, 36 k-points, 280-point k-mesh for the density of states): 2.8 min on 16 vCPUs (AMD EPYC)."]}}